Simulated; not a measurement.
{"formula": "Tb3Au3Sb4", "space_group": "I-43d", "property": "piezoelectric response", "method": {"name": "r²SCAN, from the Berry phases and stresses of strained cells, the Born charges and the vibrations at Γ, at 0 K", "program": "our DFT code", "known_error": "In our tests of r²SCAN on three crystals like wurtzite, d₃₃ was 2 to 20% from the measured one, and a soft crystal's coefficients, or those whose electrons' and atoms' parts largely cancel, can be much further off; none of those tests used our PAW files with 4f in the core."}, "notes": ["The coefficients are the independent ones of one domain, in Voigt's notation, with x along a and y in the plane of a and b. e is for a held strain, and d for a free crystal. Both change sign in the inverted crystal.", "The values leave out spin–orbit coupling.", "The remaining notes are on the crystal's structure and ground state.", "Tb is calculated as trivalent, with its 4f electrons held in the core, so their moment and levels are left out. Its PAW file is pslibrary's, regenerated with an added f projector that was set by agreement with VASP.", "The ground state's values with spin–orbit coupling are our DFT code's without it, plus the changes that VASP finds in r²SCAN, since our DFT code can't add it with our PAW files that hold 4f electrons in the core."], "caution": "The crystal's structure or ground state is in some doubt; see the notes after the results.", "structure": {"cell": {"a": 9.904}, "sites": [["Tb", "12a", 0.375, 0, 0.25], ["Au", "12b", 0.875, 0, 0.25], ["Sb", "16c", 0.0871, 0.0871, 0.0871]], "relaxed_in": "r²SCAN", "starting_structure": "a calculated one from the Open Quantum Materials Database"}, "values": {"largest_longitudinal_e_C_per_m2": 1.0, "largest_longitudinal_d_pC_per_N": 11.1, "largest_shear_d_pC_per_N": 19.3, "size_of_hydrostatic_d_pC_per_N": 0.0, "largest_longitudinal_g_mV_m_per_N": 38.9, "largest_thickness_coupling_k2_percent": 2.5, "largest_shear_thickness_coupling_k2_percent": 5.9, "largest_clamped_film_e31f_C_per_m2": 0.98, "largest_harvesting_figure_GPa": 3.4, "e_C_per_m2": {"e14": -0.87}, "d_pC_per_N": {"d14": -19.3}, "elastic_constants_GPa": {"C11": 144, "C12": 60.0, "C44": 45.1}}, "ground_state": {"method": "r²SCAN", "program": "our DFT code", "energy_above_hull_meV_per_atom": 0, "magnetic_order_without_4f_moments": "none"}, "notes_on_the_results": {"notes": ["The longitudinal e is largest in size along [111], at −1.00 C/m². Of that, −0.22 comes from the electrons with the atoms held, and −0.78 from the atoms' shifts.", "A plate's most nearly longitudinal thickness vibration has a coupling k² of up to 2.5%, with the plate's normal along [111]. Along it, the static permittivity with the cell held is 30.4, and the stiffness against stretching is 148 GPa. A shear thickness vibration's k² is up to 5.9%, with the normal along [110]. Its motion is along (x, y, z) = (0.00, 0.00, 1.00), with an e of 0.87 C/m² in size and a stiffness at zero field of 45.1 GPa. The static permittivity along that normal is 30.4.", "In a film that its substrate holds in the plane, the transverse coefficient e₃₁,f, which is the charge on its faces for a stretch in the plane, is up to 0.98 C/m² in size, with the film's normal along (x, y, z) = (0.45, 0.45, 0.77). With that normal, e₃₁,f is +0.98 C/m² for a stretch along (x, y, z) = (0.71, −0.71, 0.00), against +0.46 for one across that. Of the +0.98, +0.21 comes from the electrons with the atoms held, and +0.77 from the atoms' shifts. The harvesting figure e₃₁,f²/ε is up to 3.4 GPa, with the normal along (x, y, z) = (0.45, 0.45, 0.77), where the film's relative permittivity is 31.4.", "In size, the largest longitudinal d is 11.1 pC/N, along [111]. The largest voltage coefficient g of a plate with electrodes on its faces, which is d over the free crystal's permittivity, both along its normal, is 38.9 mV m/N, along [111]. The largest shear coefficient of any cut is 19.3 pC/N in size, with the field along [001], and the shear in the plane normal to the field. The crystal isn't polar, so an equal pressure on all sides gives no polarisation.", "The remaining notes are on the crystal's structure and ground state.", "Without spin–orbit coupling, a narrow gap in r²SCAN of a compound of Sb, Te, Hg or Tl can be too wide as well as too narrow."]}, "run_times": {"this_property": ["Our DFT code, r²SCAN DFPT Γ-point phonons, permittivity and Born charges with their ground state (20 atoms, 4×4×4 k-mesh, 8×8×8 k-mesh for the field's response in a reduced basis): 17 min on 16 vCPUs (Intel Xeon).", "Our DFT code, r²SCAN single point with Berry-phase polarisation (20 atoms, 6×6×6 k-mesh): 91 s on 4 vCPUs (Intel Xeon).", "Our DFT code, r²SCAN single point with Berry-phase polarisation, 2 runs (20 atoms, 6×6×6 k-mesh): 49 s to 2.4 min each on 16 vCPUs (Intel Xeon).", "Together these used 5.6 vCPU-hours."]}}